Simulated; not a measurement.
{"formula": "LaPd8In2", "space_group": "C2/m", "property": "plasma frequency and Fermi velocity", "method": {"name": "r²SCAN", "program": "The DFT code and BoltzTraP2 26.3.1", "known_error": "In our tests on 28 metals, its plasma frequencies missed the measured ones by 13% in the median and were mostly too high, most of all in the magnets Fe and FeSn, at 1.7 and 2.6 times the measured."}, "notes": ["BoltzTraP2 interpolated the bands from 2481 irreducible k-points. The sums over the Fermi surface are at 300 K, without spin–orbit coupling. The plasma frequency is Drude's, unscreened. All electrons are taken to have one mean free path λ, which isn't calculated. Correlations that make electrons heavier are left out."], "values": {"plasma_frequency_eV": 3.82, "rms_fermi_velocity_1e5_m_per_s": 5.06, "resistivity_times_mean_free_path_1e-16_ohm_m2": 18.3, "lowest_plasma_frequency_eV": 3.44, "highest_plasma_frequency_eV": 4.07, "resistivity_times_mean_free_path_along_best_axis_1e-16_ohm_m2": 16.8, "resistivity_times_mean_free_path_along_worst_axis_1e-16_ohm_m2": 21.9}, "structure": {"cell": {"a": 14.545, "b": 4.174, "c": 6.552, "beta": 107.79}, "sites": [["La", "2a", 0, 0, 0], ["Pd", "4i", 0.0956, 0, 0.47], ["Pd", "4i", 0.1822, 0, 0.9175], ["Pd", "4i", 0.3527, 0, 0.7881], ["Pd", "4i", 0.4595, 0, 0.2824], ["In", "4i", 0.2807, 0, 0.3406]], "relaxed_in": "r²SCAN", "starting_structure": "a calculated one from the Alexandria database"}, "ground_state": {"method": "r²SCAN", "program": "dft", "energy_above_hull_meV_per_atom": 77, "magnetic_order": "none"}, "notes_on_the_results": {"notes": ["The plasma frequency is 4.07 eV at 10° from the normal to the bc plane, 3.90 along b and 3.44 at 10° from c, with a root mean square of 3.82. On their own k-mesh, these sums have 0.37 states per eV and atom at the Fermi level.", "The resistivity times λ is 16.8 × 10⁻¹⁶ Ω m² along b, 17.0 at 16° from the normal to the bc plane and 21.9 at 16° from c, with a harmonic mean of 18.3."]}, "run_times": {"this_property": ["r²SCAN single point with band energies, 9 runs (11 atoms, 240 k-points): from 17 s (bands at 121 k-points) to 43 s (bands at 827 k-points) on 16 vCPUs, summing to 4.2 min.", "BoltzTraP2, band interpolation and Boltzmann transport, 4 runs (11 atoms): from 3 s (4 bands, 121 irreducible k-points) to 26 s (5 bands, 2,481 irreducible k-points) on 4 vCPUs (Intel Xeon), summing to 40 s.", "Together these used 69 vCPU-minutes."]}}